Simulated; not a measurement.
{"formula": "AlI3Cl4", "space_group": "Pmn2_1", "property": "electric field gradients and quadrupole couplings", "method": {"name": "r²SCAN+rVV10", "program": "dft", "known_error": "In our tests on 74 crystals, 83 quadrupole couplings of various elements lay typically 10% from the measured ones, and within 25% four times in five, though small ones can be far off."}, "notes": ["The gradients are for atoms at rest. Vzz is the tensor's principal value of largest size. A coupling is the size of eQVzz/h, for the isotope's tabulated quadrupole moment Q (Stone, IAEA, INDC(NDS)-0833, 2021). A site's number counts its element's sites in the structure's order.", "Spin–orbit coupling is left out, which can move the gradients at and beside I. In our tests it moved some heavy elements' by next to nothing, and Bi's in Bi₂Se₃ by over half."], "caution": "Some of these results are doubtful; see the notes after them.", "structure": {"cell": {"a": 8.654, "b": 8.245, "c": 7.84}, "sites": [["Al", "2a", 0, 0.0932, 0], ["I", "2a", 0, 0.4869, 0.5569], ["I", "4b", 0.2449, 0.3047, 0.446], ["Cl", "2a", 0, 0.9753, 0.2377], ["Cl", "2a", 0, 0.8879, 0.8072], ["Cl", "4b", 0.2026, 0.2279, 0.9462]], "relaxed_in": "r²SCAN+rVV10", "starting_structure": "a calculated one from the Alexandria database"}, "values": {"sites": {"Al": {"Vzz_1e21_V_per_m2": 2.92, "asymmetry": 0.27, "isotope": "27Al", "quadrupole_coupling_size_MHz": 10.4, "highest_NQR_line_MHz": 3.06}, "I1": {"Vzz_1e21_V_per_m2": -112, "asymmetry": 0.3, "isotope": "127I", "quadrupole_coupling_size_MHz": 1870, "highest_NQR_line_MHz": 551}, "I2": {"Vzz_1e21_V_per_m2": 162, "asymmetry": 0.06, "isotope": "127I", "quadrupole_coupling_size_MHz": 2694, "highest_NQR_line_MHz": 808}, "Cl1": {"Vzz_1e21_V_per_m2": 12.0, "asymmetry": 0.11, "Vzz_axis": "towards a neighbouring Al", "isotope": "35Cl", "quadrupole_coupling_size_MHz": 23.8, "highest_NQR_line_MHz": 11.9}, "Cl2": {"Vzz_1e21_V_per_m2": -4.92, "asymmetry": 0.83, "Vzz_axis": "at 67° to its shortest bond (to Al)", "isotope": "35Cl", "quadrupole_coupling_size_MHz": 9.73, "highest_NQR_line_MHz": 5.39}, "Cl3": {"Vzz_1e21_V_per_m2": 12.3, "asymmetry": 0.11, "Vzz_axis": "towards a neighbouring Al", "isotope": "35Cl", "quadrupole_coupling_size_MHz": 24.2, "highest_NQR_line_MHz": 12.1}}}, "ground_state": {"method": "r²SCAN+rVV10", "program": "dft", "energy_above_hull_meV_per_atom": 59, "magnetic_order": "none"}, "notes_on_the_results": {"notes": ["By Löwdin's projections, Cl1's p orbital along the axis of Vzz holds 1.70 electrons, and the two across it 1.90 each on average; Cl2's p orbital along the axis of Vzz holds 1.84 electrons, and the two across it 1.76 each on average; Cl3's p orbital along the axis of Vzz holds 1.71 electrons, and the two across it 1.91 each on average. These counts move charge from anions to cations, so they compare only between sites with like neighbours, and to about 0.03 electron. In our tests such counts followed large changes of a gradient, but not always those of about 10%.", "Where the asymmetry is near 1, Vzz's sign and axis say little.", "The remaining notes are on the crystal's structure and ground state.", "The crystal's relaxation moved far from the starting structure.", "In our tests on crystals of molecules, so narrow a gap in r²SCAN+rVV10 was typically 25 to 40% narrower than HSE06's, which may itself be too narrow."]}, "run_times": {"this_property": ["r²SCAN+rVV10 single point with electric field gradients (16 atoms, 96 k-points): 29 s on 16 vCPUs (Intel Xeon).", "r²SCAN+rVV10 single point (16 atoms, 96 k-points): 26 s on 16 vCPUs (Intel Xeon).", "Together these used 15 vCPU-minutes."]}}